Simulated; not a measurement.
{"formula": "Ti2Te3", "space_group": "P2_1/m", "property": "Bader charges", "method": {"name": "r²SCAN+rVV10, with Bader's analysis of the density", "program": "our DFT code", "known_error": "In our tests on over 100 crystals, our DFT code's and VASP's mean charges of an element differed by 0.01 e in the median, and by about 0.3 e at most, in perchlorates, where our DFT code's match a calculation with all the electrons."}, "notes": ["Sites are numbered by element in the order of the structure's list, and are given only where an element's atoms differ by 0.05 e or more.", "A Bader charge is not an oxidation state: in a salt it's usually smaller, and in an alloy it also counts how the atoms share the space.", "Our own script averages the atoms' charges, and gives any maximum of the density on a bond between two like atoms of a non-metal or metalloid to those atoms.", "Electrons between the atoms, as in an electride, count as an atom's unless the density has a maximum there.", "The values leave out spin–orbit coupling.", "The remaining notes are on the crystal's structure and ground state.", "r²SCAN+rVV10 can give a metal moments that are too large, or that the real one lacks, and can choose the wrong order."], "caution": "The crystal's structure or ground state is in some doubt; see the notes after the results.", "structure": {"cell": {"a": 7.034, "b": 3.835, "c": 9.748, "beta": 103.43}, "sites": [["Ti", "2e", 0.1208, 0.25, 0.1474], ["Ti", "2e", 0.2971, 0.25, 0.5033], ["Te", "2e", 0.5214, 0.25, 0.3092], ["Te", "2e", 0.7429, 0.25, 0.0074], ["Te", "2e", 0.9709, 0.25, 0.656]], "relaxed_in": "r²SCAN+rVV10", "starting_structure": "a calculated one from the Open Quantum Materials Database"}, "values": {"mean_charges_e": {"Ti": 1.4, "Te": -0.93}, "charges_of_unlike_sites_e": {"Te1": -0.96, "Te2": -0.83, "Te3": -1.01}, "mean_basin_volumes_Å3": {"Ti": 11.7, "Te": 34.8}}, "ground_state": {"method": "r²SCAN+rVV10", "program": "our DFT code", "energy_above_hull_meV_per_atom": 0, "magnetic_order": "ferromagnetic", "kind_of_order_is_decided_in_this_method": false}, "notes_on_the_results": {"notes": ["The remaining notes are on the crystal's structure and ground state.", "The magnetic order is undecided, since the lowest states are too close to rank with confidence."]}, "run_times": {"this_property": ["Our DFT code, r²SCAN+rVV10 single point with Bader charges (10 atoms, 384 k-points, spin-polarised): 56 s on 16 vCPUs (AMD EPYC)."]}}